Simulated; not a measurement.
{"material": "amorphous Ba₀.₈Ga₀.₂O₀.₉₄N₀.₁ on GaN", "family": "amorphous insulators on GaN and silicon carbide", "design": {"channel": "GaN", "host": "Ba", "guest": "Ga", "share": 0.2, "nitrogen": 0.1}, "what": "one periodic stack of amorphous Ba₀.₈Ga₀.₂O₀.₉₄N₀.₁ and GaN(0001), with two interfaces", "formula": "Ba40Ga130H18N126O55", "method": "Quenched from the melt with the learned potential PET-MAD, and partly relaxed in r²SCAN with the channel's inner planes held. The barriers use this stack's line-up, HSE06 edges for the channel, and dielectric-dependent PBE0 edges for the vibrating glass. The channel is two mirrored halves, whose backs are capped with hydrogen and face each other across a gap.", "check_against_measurements": {"summary": "Barriers for holes were compared with 18 photoemission values from three groups, mostly of simple oxides on GaN. A change of insulator within one group's values was 0.63 eV off, against 1.03 eV for predicting no change, but among the metal oxides alone it was hardly better than predicting no change. Barriers for electrons failed the same check (1.6 eV off, no better than no change), and oxynitrides, the interface's own dipole and the other properties are unchecked.", "properties": {"barrier for holes": {"bar": "missed, with an error in a change of 0.63 eV, where 0.5 was allowed and predicting no change gives 1.03", "least_change_taken_as_resolved": "0.65 eV"}}, "failed": {"barrier for electrons": "an error in a change of 1.63 eV, against a bar of 0.50 and 1.60 for predicting no change"}}, "known_limit": "Against 12 measured cases on GaN and SiC, ten of this method's conduction edges were within about 0.8 eV, as often high as low. MgO's was about 3 eV too low, and that of an oxide of Al and Ti 1.5 eV too high. So a change in the barrier for electrons between insulators was no better than predicting none.", "caveats": ["By our own rule, a cell is partly crystallised if its cations' strongest Bragg peak is over half a perfect crystal's. Glassy ones have 0.15 to 0.4 of it, and some lie between.", "The hybrid's gaps of these glasses can miss those of real films by about 2 eV either way. Silica's is 9.9 eV against a measured 8.9 (Afanas'ev and Stesmans, 2000), and MgO's barriers on GaN are 2.3 eV for holes and 0.1 for electrons, against a measured 1.2 and 2.8 (Supardan and colleagues, 2019)."], "quench_ps": 13.8, "partly_crystallised": false, "strongest_bragg_peak_of_the_cations": 0.239, "barriers_ev": {"electrons": -0.042, "holes": -0.167}, "r2scan_gap_at_one_k_point_ev": 0.542, "largest_force_left_ev_angstrom": 0.312, "structure_from_learned_potential": {"lattice_angstrom": [[9.567, 5.524, 0.0], [-9.567, 5.524, 0.0], [0.0, 0.0, 53.816]], "sites_fractional": [["Ga", 0.9856, 0.4767, 0.5184], ["Ga", 0.169, 0.8309, 0.524], ["Ga", 0.9953, 0.0076, 0.5224], ["Ga", 0.1752, 0.333, 0.5135], ["Ga", 0.3202, 0.6526, 0.5234], ["Ga", 0.329, 0.1615, 0.5236], ["Ga", 0.5068, 0.4996, 0.5251], ["Ga", 0.6616, 0.8366, 0.5238], ["Ga", 0.5053, 0.009, 0.5223], ["Ga", 0.6665, 0.333, 0.5137], ["Ga", 0.8412, 0.6697, 0.5239], ["Ga", 0.8409, 0.1864, 0.5197], ["N", 0.1544, 0.6554, 0.5106], ["N", 0.3336, 0.999, 0.5104], ["N", 0.1685, 0.1634, 0.5087], ["N", 0.3432, 0.5007, 0.5096], ["N", 0.4897, 0.8292, 0.5116], ["N", 0.4971, 0.3306, 0.5102], ["N", 0.6706, 0.67, 0.5119], ["N", 0.8266, 0.0065, 0.5104], ["N", 0.6693, 0.1684, 0.5073], ["N", 0.8326, 0.5014, 0.5083], ["N", 0.0034, 0.84, 0.5114], ["N", 0.0108, 0.3313, 0.5054], ["Ga", 0.1662, 0.6667, 0.4738], ["Ga", 0.3331, 0.9995, 0.474], ["Ga", 0.1666, 0.1634, 0.4723], ["Ga", 0.3373, 0.5032, 0.4727], ["Ga", 0.4989, 0.8329, 0.4744], ["Ga", 0.4967, 0.3331, 0.473], ["Ga", 0.6676, 0.6676, 0.4747], ["Ga", 0.832, 0.9999, 0.4737], ["Ga", 0.6662, 0.1644, 0.4714], ["Ga", 0.8347, 0.5029, 0.4718], ["Ga", 0.0011, 0.8342, 0.4744], ["Ga", 0.0001, 0.3328, 0.4702], ["N", 0.0, 0.5, 0.4612], ["N", 0.1667, 0.8333, 0.4612], ["N", 0.0, 0.0, 0.4612], ["N", 0.1667, 0.3333, 0.4612], ["N", 0.3333, 0.6667, 0.4612], ["N", 0.3333, 0.1667, 0.4612], ["N", 0.5, 0.5, 0.4612], ["N", 0.6667, 0.8333, 0.4612], ["N", 0.5, 0.0, 0.4612], ["N", 0.6667, 0.3333, 0.4612], ["N", 0.8333, 0.6667, 0.4612], ["N", 0.8333, 0.1667, 0.4612], ["Ga", 0.0, 0.5, 0.4248], ["Ga", 0.1667, 0.8333, 0.4248], ["Ga", 0.0, 0.0, 0.4248], ["Ga", 0.1667, 0.3333, 0.4248], ["Ga", 0.3333, 0.6667, 0.4248], ["Ga", 0.3333, 0.1667, 0.4248], ["Ga", 0.5, 0.5, 0.4248], ["Ga", 0.6667, 0.8333, 0.4248], ["Ga", 0.5, 0.0, 0.4248], ["Ga", 0.6667, 0.3333, 0.4248], ["Ga", 0.8333, 0.6667, 0.4248], ["Ga", 0.8333, 0.1667, 0.4248], ["N", 0.1667, 0.6667, 0.4129], ["N", 0.3333, 1.0, 0.4129], ["N", 0.1667, 0.1667, 0.4129], ["N", 0.3333, 0.5, 0.4129], ["N", 0.5, 0.8333, 0.4129], ["N", 0.5, 0.3333, 0.4129], ["N", 0.6667, 0.6667, 0.4129], ["N", 0.8333, 1.0, 0.4129], ["N", 0.6667, 0.1667, 0.4129], ["N", 0.8333, 0.5, 0.4129], ["N", 0.0, 0.8333, 0.4129], ["N", 1.0, 0.3333, 0.4129], ["Ga", 0.1667, 0.6667, 0.3766], ["Ga", 0.3333, 1.0, 0.3766], ["Ga", 0.1667, 0.1667, 0.3766], ["Ga", 0.3333, 0.5, 0.3766], ["Ga", 0.5, 0.8333, 0.3766], ["Ga", 0.5, 0.3333, 0.3766], ["Ga", 0.6667, 0.6667, 0.3766], ["Ga", 0.8333, 1.0, 0.3766], ["Ga", 0.6667, 0.1667, 0.3766], ["Ga", 0.8333, 0.5, 0.3766], ["Ga", 0.0, 0.8333, 0.3766], ["Ga", 1.0, 0.3333, 0.3766], ["N", 0.0, 0.5, 0.3647], ["N", 0.1667, 0.8333, 0.3647], ["N", 0.0, 0.0, 0.3647], ["N", 0.1667, 0.3333, 0.3647], ["N", 0.3333, 0.6667, 0.3647], ["N", 0.3333, 0.1667, 0.3647], ["N", 0.5, 0.5, 0.3647], ["N", 0.6667, 0.8333, 0.3647], ["N", 0.5, 0.0, 0.3647], ["N", 0.6667, 0.3333, 0.3647], ["N", 0.8333, 0.6667, 0.3647], ["N", 0.8333, 0.1667, 0.3647], ["Ga", 0.0, 0.5, 0.3283], ["Ga", 0.1667, 0.8333, 0.3283], ["Ga", 0.0, 0.0, 0.3283], ["Ga", 0.1667, 0.3333, 0.3283], ["Ga", 0.3333, 0.6667, 0.3283], ["Ga", 0.3333, 0.1667, 0.3283], ["Ga", 0.5, 0.5, 0.3283], ["Ga", 0.6667, 0.8333, 0.3283], ["Ga", 0.5, 0.0, 0.3283], ["Ga", 0.6667, 0.3333, 0.3283], ["Ga", 0.8333, 0.6667, 0.3283], ["Ga", 0.8333, 0.1667, 0.3283], ["N", 0.1667, 0.6667, 0.3164], ["N", 0.3333, 1.0, 0.3164], ["N", 0.1667, 0.1667, 0.3164], ["N", 0.3333, 0.5, 0.3164], ["N", 0.5, 0.8333, 0.3164], ["N", 0.5, 0.3333, 0.3164], ["N", 0.6667, 0.6667, 0.3164], ["N", 0.8333, 1.0, 0.3164], ["N", 0.6667, 0.1667, 0.3164], ["N", 0.8333, 0.5, 0.3164], ["N", 0.0, 0.8333, 0.3164], ["N", 1.0, 0.3333, 0.3164], ["H", 0.3333, 1.0, 0.2975], ["H", 0.1667, 0.1667, 0.2975], ["H", 0.3333, 0.5, 0.2975], ["H", 0.5, 0.8333, 0.2975], ["H", 0.6667, 0.6667, 0.2975], ["H", 0.6667, 0.1667, 0.2975], ["H", 0.8333, 0.5, 0.2975], ["H", 0.0, 0.8333, 0.2975], ["H", 1.0, 0.3333, 0.2975], ["Ga", 0.0011, 0.5021, 0.0075], ["Ga", 0.1662, 0.8324, 0.9967], ["Ga", 0.9946, 0.9866, 0.9986], ["Ga", 0.1555, 0.3222, 0.9989], ["Ga", 0.3288, 0.6492, 0.9973], ["Ga", 0.3423, 0.1988, 0.0009], ["Ga", 0.4907, 0.4853, 0.9983], ["Ga", 0.6629, 0.8344, 0.9958], ["Ga", 0.4964, 0.0038, 0.0069], ["Ga", 0.6809, 0.3629, 0.9986], ["Ga", 0.818, 0.6443, 1.0], ["Ga", 0.8304, 0.1633, 0.0067], ["N", 0.1726, 0.6684, 0.0102], ["N", 0.3299, 0.0103, 0.0094], ["N", 0.1583, 0.1585, 0.0114], ["N", 0.3246, 0.4894, 0.0119], ["N", 0.4921, 0.83, 0.0098], ["N", 0.5133, 0.3386, 0.0145], ["N", 0.6564, 0.6648, 0.0095], ["N", 0.8305, 0.9955, 0.0112], ["N", 0.6671, 0.1753, 0.0091], ["N", 0.8396, 0.4995, 0.0166], ["N", 0.9934, 0.8191, 0.0104], ["N", 0.9964, 0.3311, 0.0128], ["Ga", 0.1702, 0.6696, 0.0484], ["Ga", 0.3296, 0.0013, 0.0484], ["Ga", 0.165, 0.1654, 0.0481], ["Ga", 0.333, 0.4987, 0.048], ["Ga", 0.4994, 0.8296, 0.0481], ["Ga", 0.5017, 0.3346, 0.0495], ["Ga", 0.6645, 0.6657, 0.047], ["Ga", 0.8332, 0.9962, 0.0486], ["Ga", 0.6671, 0.1705, 0.0495], ["Ga", 0.8326, 0.5003, 0.0512], ["Ga", 0.9987, 0.8304, 0.0474], ["Ga", 0.0022, 0.3338, 0.05], ["N", 0.0, 0.5, 0.0602], ["N", 0.1667, 0.8333, 0.0602], ["N", 0.0, 0.0, 0.0602], ["N", 0.1667, 0.3333, 0.0602], ["N", 0.3333, 0.6667, 0.0602], ["N", 0.3333, 0.1667, 0.0602], ["N", 0.5, 0.5, 0.0602], ["N", 0.6667, 0.8333, 0.0602], ["N", 0.5, 0.0, 0.0602], ["N", 0.6667, 0.3333, 0.0602], ["N", 0.8333, 0.6667, 0.0602], ["N", 0.8333, 0.1667, 0.0602], ["Ga", 0.0, 0.5, 0.0965], ["Ga", 0.1667, 0.8333, 0.0965], ["Ga", 0.0, 0.0, 0.0965], ["Ga", 0.1667, 0.3333, 0.0965], ["Ga", 0.3333, 0.6667, 0.0965], ["Ga", 0.3333, 0.1667, 0.0965], ["Ga", 0.5, 0.5, 0.0965], ["Ga", 0.6667, 0.8333, 0.0965], ["Ga", 0.5, 0.0, 0.0965], ["Ga", 0.6667, 0.3333, 0.0965], ["Ga", 0.8333, 0.6667, 0.0965], ["Ga", 0.8333, 0.1667, 0.0965], ["N", 0.1667, 0.6667, 0.1084], ["N", 0.3333, 1.0, 0.1084], ["N", 0.1667, 0.1667, 0.1084], ["N", 0.3333, 0.5, 0.1084], ["N", 0.5, 0.8333, 0.1084], ["N", 0.5, 0.3333, 0.1084], ["N", 0.6667, 0.6667, 0.1084], ["N", 0.8333, 1.0, 0.1084], ["N", 0.6667, 0.1667, 0.1084], ["N", 0.8333, 0.5, 0.1084], ["N", 0.0, 0.8333, 0.1084], ["N", 1.0, 0.3333, 0.1084], ["Ga", 0.1667, 0.6667, 0.1448], ["Ga", 0.3333, 1.0, 0.1448], ["Ga", 0.1667, 0.1667, 0.1448], ["Ga", 0.3333, 0.5, 0.1448], ["Ga", 0.5, 0.8333, 0.1448], ["Ga", 0.5, 0.3333, 0.1448], ["Ga", 0.6667, 0.6667, 0.1448], ["Ga", 0.8333, 1.0, 0.1448], ["Ga", 0.6667, 0.1667, 0.1448], ["Ga", 0.8333, 0.5, 0.1448], ["Ga", 0.0, 0.8333, 0.1448], ["Ga", 1.0, 0.3333, 0.1448], ["N", 0.0, 0.5, 0.1567], ["N", 0.1667, 0.8333, 0.1567], ["N", 0.0, 0.0, 0.1567], ["N", 0.1667, 0.3333, 0.1567], ["N", 0.3333, 0.6667, 0.1567], ["N", 0.3333, 0.1667, 0.1567], ["N", 0.5, 0.5, 0.1567], ["N", 0.6667, 0.8333, 0.1567], ["N", 0.5, 0.0, 0.1567], ["N", 0.6667, 0.3333, 0.1567], ["N", 0.8333, 0.6667, 0.1567], ["N", 0.8333, 0.1667, 0.1567], ["Ga", 0.0, 0.5, 0.193], ["Ga", 0.1667, 0.8333, 0.193], ["Ga", 0.0, 0.0, 0.193], ["Ga", 0.1667, 0.3333, 0.193], ["Ga", 0.3333, 0.6667, 0.193], ["Ga", 0.3333, 0.1667, 0.193], ["Ga", 0.5, 0.5, 0.193], ["Ga", 0.6667, 0.8333, 0.193], ["Ga", 0.5, 0.0, 0.193], ["Ga", 0.6667, 0.3333, 0.193], ["Ga", 0.8333, 0.6667, 0.193], ["Ga", 0.8333, 0.1667, 0.193], ["N", 0.1667, 0.6667, 0.2049], ["N", 0.3333, 1.0, 0.2049], ["N", 0.1667, 0.1667, 0.2049], ["N", 0.3333, 0.5, 0.2049], ["N", 0.5, 0.8333, 0.2049], ["N", 0.5, 0.3333, 0.2049], ["N", 0.6667, 0.6667, 0.2049], ["N", 0.8333, 1.0, 0.2049], ["N", 0.6667, 0.1667, 0.2049], ["N", 0.8333, 0.5, 0.2049], ["N", 0.0, 0.8333, 0.2049], ["N", 1.0, 0.3333, 0.2049], ["H", 0.3333, 1.0, 0.2239], ["H", 0.1667, 0.1667, 0.2239], ["H", 0.3333, 0.5, 0.2239], ["H", 0.5, 0.8333, 0.2239], ["H", 0.6667, 0.6667, 0.2239], ["H", 0.6667, 0.1667, 0.2239], ["H", 0.8333, 0.5, 0.2239], ["H", 0.0, 0.8333, 0.2239], ["H", 1.0, 0.3333, 0.2239], ["O", 0.8682, 0.6513, 0.5569], ["O", 0.9848, 0.9575, 0.965], ["Ba", 0.785, 0.0612, 0.695], ["Ba", 0.19, 0.6747, 0.8382], ["Ba", 0.9085, 0.4002, 0.6454], ["O", 0.3916, 0.5844, 0.6892], ["Ba", 0.4124, 0.4854, 0.8373], ["O", 0.188, 0.8345, 0.9625], ["Ba", 0.2395, 0.958, 0.7728], ["Ba", 0.1682, 0.0938, 0.8381], ["Ba", 0.548, 0.8737, 0.811], ["Ba", 0.7065, 0.6923, 0.5819], ["O", 0.3945, 0.1281, 0.8557], ["O", 0.0912, 0.6254, 0.6711], ["O", 0.998, 0.2901, 0.6778], ["O", 0.5339, 0.956, 0.6654], ["O", 0.8727, 0.3908, 0.8169], ["Ba", 0.5415, 0.3792, 0.7302], ["O", 0.4451, 0.9885, 0.6158], ["O", 0.0452, 0.0186, 0.7898], ["O", 0.9207, 0.1965, 0.7645], ["O", 0.2173, 0.3028, 0.8645], ["O", 0.6543, 0.1954, 0.7083], ["O", 0.4612, 0.092, 0.9245], ["Ba", 0.8171, 0.0873, 0.5784], ["N", 0.5768, 0.7545, 0.8559], ["Ga", 0.592, 0.0771, 0.6382], ["O", 0.9744, 0.6778, 0.7952], ["O", 0.2882, 0.2469, 0.6245], ["O", 0.3178, 0.1668, 0.5574], ["O", 0.4749, 0.0275, 0.7938], ["Ga", 0.2868, 0.4179, 0.9535], ["N", 0.4443, 0.7224, 0.8563], ["O", 0.1057, 0.8339, 0.7265], ["Ba", 0.5589, 0.6859, 0.9043], ["O", 0.0721, 0.9929, 0.672], ["O", 0.6915, 0.4663, 0.6868], ["Ba", 0.8856, 0.7052, 0.7511], ["O", 0.9942, 0.0573, 0.5546], ["O", 0.2739, 0.5937, 0.5558], ["O", 0.8921, 0.9834, 0.8593], ["O", 0.6885, 0.0782, 0.8492], ["Ga", 0.5612, 0.7074, 0.7031], ["O", 0.625, 0.6523, 0.7322], ["Ba", 0.3027, 0.0616, 0.6473], ["Ga", 0.7125, 0.9479, 0.8668], ["Ba", 0.1486, 0.0779, 0.7145], ["Ba", 0.3006, 0.4255, 0.5875], ["N", 0.1118, 0.0549, 0.9042], ["N", 0.7264, 0.8698, 0.7803], ["Ba", 0.4213, 0.8393, 0.5764], ["O", 0.6573, 0.877, 0.963], ["Ga", 0.6041, 0.2752, 0.6826], ["O", 0.2966, 0.3928, 0.9191], ["Ga", 0.967, 0.9161, 0.8842], ["O", 0.9886, 0.2511, 0.9005], ["O", 0.1936, 0.8228, 0.5577], ["Ba", 0.0338, 0.148, 0.6404], ["Ga", 0.9094, 0.0277, 0.7702], ["O", 0.7983, 0.433, 0.9091], ["Ba", 0.4716, 0.4494, 0.6558], ["O", 0.8888, 0.332, 0.5459], ["Ba", 0.9272, 0.7321, 0.6836], ["Ba", 0.5327, 0.2506, 0.5787], ["O", 0.8228, 0.7627, 0.9013], ["Ba", 0.9839, 0.2962, 0.85], ["Ba", 0.8768, 0.0579, 0.9366], ["Ba", 0.0384, 0.5646, 0.5737], ["Ba", 0.664, 0.1798, 0.8931], ["Ba", 0.047, 0.4302, 0.782], ["O", 0.4816, 0.6165, 0.6201], ["O", 0.104, 0.3041, 0.9651], ["Ba", 0.6812, 0.8449, 0.6378], ["O", 0.743, 0.4255, 0.7693], ["O", 0.1133, 0.5024, 0.6146], ["Ba", 0.4014, 0.9564, 0.7075], ["O", 0.6525, 0.8486, 0.5579], ["O", 0.5704, 0.8606, 0.724], ["Ba", 0.2325, 0.0884, 0.9466], ["O", 0.7064, 0.7816, 0.6811], ["O", 0.392, 0.1237, 0.7428], ["N", 0.3903, 0.3466, 0.9717], ["O", 0.2089, 0.4824, 0.8172], ["Ba", 0.6612, 0.1631, 0.7578], ["O", 0.6072, 0.248, 0.6482], ["O", 0.6922, 0.5187, 0.8233], ["Ba", 0.2914, 0.9579, 0.8867], ["Ba", 0.5821, 0.3672, 0.9365], ["Ba", 0.9259, 0.7221, 0.9437], ["Ba", 0.8481, 0.5786, 0.8692], ["Ba", 0.134, 0.4964, 0.7025], ["O", 0.6594, 0.9455, 0.9006], ["Ba", 0.1106, 0.972, 0.5813], ["O", 0.4094, 0.2061, 0.6877], ["O", 0.8799, 0.9472, 0.7363], ["Ga", 0.8135, 0.5027, 0.8008], ["Ba", 0.4404, 0.8754, 0.9474], ["Ga", 0.158, 0.2448, 0.8968], ["Ga", 0.6829, 0.8289, 0.7465], ["Ba", 0.3011, 0.6894, 0.6421], ["O", 0.0516, 0.5374, 0.872], ["O", 0.0485, 0.844, 0.861], ["N", 0.7483, 0.5119, 0.9716], ["O", 0.7691, 0.1219, 0.628], ["Ba", 0.845, 0.8006, 0.8179], ["O", 0.8925, 0.9357, 0.6094], ["O", 0.5542, 0.0691, 0.5548], ["Ba", 0.5897, 0.2198, 0.8254], ["O", 0.3314, 0.6054, 0.9624], ["O", 0.5139, 0.4797, 0.5588], ["Ba", 0.0479, 0.4756, 0.9166]]}, "structure_after_r2scan": {"lattice_angstrom": [[9.567, 5.524, 0.0], [-9.567, 5.524, 0.0], [0.0, 0.0, 53.816]], "sites_fractional": [["Ga", 0.9865, 0.4776, 0.5192], ["Ga", 0.1713, 0.8313, 0.524], ["Ga", 0.9961, 0.0096, 0.5223], ["Ga", 0.1748, 0.3329, 0.5147], ["Ga", 0.3215, 0.6523, 0.5235], ["Ga", 0.3305, 0.1615, 0.5234], ["Ga", 0.507, 0.4993, 0.5251], ["Ga", 0.6627, 0.8364, 0.5241], ["Ga", 0.5054, 0.008, 0.5222], ["Ga", 0.6683, 0.3326, 0.5153], ["Ga", 0.8435, 0.6708, 0.5241], ["Ga", 0.841, 0.1858, 0.5206], ["N", 0.1557, 0.6555, 0.5106], ["N", 0.3346, 0.9987, 0.51], ["N", 0.1694, 0.1646, 0.5086], ["N", 0.343, 0.5, 0.5096], ["N", 0.4909, 0.8286, 0.5115], ["N", 0.4991, 0.3307, 0.5103], ["N", 0.6723, 0.6704, 0.5119], ["N", 0.8267, 0.0065, 0.5104], ["N", 0.6708, 0.1689, 0.5074], ["N", 0.8334, 0.5016, 0.5087], ["N", 0.0057, 0.8418, 0.5114], ["N", 0.0106, 0.3313, 0.5059], ["Ga", 0.1659, 0.6664, 0.474], ["Ga", 0.3332, 0.9995, 0.474], ["Ga", 0.1668, 0.1642, 0.4725], ["Ga", 0.3369, 0.5026, 0.473], ["Ga", 0.4989, 0.8327, 0.4746], ["Ga", 0.4976, 0.3332, 0.4734], ["Ga", 0.6679, 0.6677, 0.4749], ["Ga", 0.8317, 0.0001, 0.4739], ["Ga", 0.6665, 0.165, 0.4718], ["Ga", 0.8344, 0.5025, 0.4723], ["Ga", 0.0013, 0.8346, 0.4746], ["Ga", 0.0003, 0.3329, 0.4708], ["N", 0.0, 0.5, 0.4612], ["N", 0.1667, 0.8333, 0.4612], ["N", 0.0, 0.0, 0.4612], ["N", 0.1667, 0.3333, 0.4612], ["N", 0.3333, 0.6667, 0.4612], ["N", 0.3333, 0.1667, 0.4612], ["N", 0.5, 0.5, 0.4612], ["N", 0.6667, 0.8333, 0.4612], ["N", 0.5, 0.0, 0.4612], ["N", 0.6667, 0.3333, 0.4612], ["N", 0.8333, 0.6667, 0.4612], ["N", 0.8333, 0.1667, 0.4612], ["Ga", 0.0, 0.5, 0.4248], ["Ga", 0.1667, 0.8333, 0.4248], ["Ga", 0.0, 0.0, 0.4248], ["Ga", 0.1667, 0.3333, 0.4248], ["Ga", 0.3333, 0.6667, 0.4248], ["Ga", 0.3333, 0.1667, 0.4248], ["Ga", 0.5, 0.5, 0.4248], ["Ga", 0.6667, 0.8333, 0.4248], ["Ga", 0.5, 0.0, 0.4248], ["Ga", 0.6667, 0.3333, 0.4248], ["Ga", 0.8333, 0.6667, 0.4248], ["Ga", 0.8333, 0.1667, 0.4248], ["N", 0.1667, 0.6667, 0.4129], ["N", 0.3333, 1.0, 0.4129], ["N", 0.1667, 0.1667, 0.4129], ["N", 0.3333, 0.5, 0.4129], ["N", 0.5, 0.8333, 0.4129], ["N", 0.5, 0.3333, 0.4129], ["N", 0.6667, 0.6667, 0.4129], ["N", 0.8333, 1.0, 0.4129], ["N", 0.6667, 0.1667, 0.4129], ["N", 0.8333, 0.5, 0.4129], ["N", 0.0, 0.8333, 0.4129], ["N", 1.0, 0.3333, 0.4129], ["Ga", 0.1667, 0.6667, 0.3766], ["Ga", 0.3333, 1.0, 0.3766], ["Ga", 0.1667, 0.1667, 0.3766], ["Ga", 0.3333, 0.5, 0.3766], ["Ga", 0.5, 0.8333, 0.3766], ["Ga", 0.5, 0.3333, 0.3766], ["Ga", 0.6667, 0.6667, 0.3766], ["Ga", 0.8333, 1.0, 0.3766], ["Ga", 0.6667, 0.1667, 0.3766], ["Ga", 0.8333, 0.5, 0.3766], ["Ga", 0.0, 0.8333, 0.3766], ["Ga", 1.0, 0.3333, 0.3766], ["N", 0.0, 0.5, 0.3647], ["N", 0.1667, 0.8333, 0.3647], ["N", 0.0, 0.0, 0.3647], ["N", 0.1667, 0.3333, 0.3647], ["N", 0.3333, 0.6667, 0.3647], ["N", 0.3333, 0.1667, 0.3647], ["N", 0.5, 0.5, 0.3647], ["N", 0.6667, 0.8333, 0.3647], ["N", 0.5, 0.0, 0.3647], ["N", 0.6667, 0.3333, 0.3647], ["N", 0.8333, 0.6667, 0.3647], ["N", 0.8333, 0.1667, 0.3647], ["Ga", 0.0, 0.5, 0.3283], ["Ga", 0.1667, 0.8333, 0.3283], ["Ga", 0.0, 0.0, 0.3283], ["Ga", 0.1667, 0.3333, 0.3283], ["Ga", 0.3333, 0.6667, 0.3283], ["Ga", 0.3333, 0.1667, 0.3283], ["Ga", 0.5, 0.5, 0.3283], ["Ga", 0.6667, 0.8333, 0.3283], ["Ga", 0.5, 0.0, 0.3283], ["Ga", 0.6667, 0.3333, 0.3283], ["Ga", 0.8333, 0.6667, 0.3283], ["Ga", 0.8333, 0.1667, 0.3283], ["N", 0.1667, 0.6667, 0.3164], ["N", 0.3333, 1.0, 0.3164], ["N", 0.1667, 0.1667, 0.3164], ["N", 0.3333, 0.5, 0.3164], ["N", 0.5, 0.8333, 0.3164], ["N", 0.5, 0.3333, 0.3164], ["N", 0.6667, 0.6667, 0.3164], ["N", 0.8333, 1.0, 0.3164], ["N", 0.6667, 0.1667, 0.3164], ["N", 0.8333, 0.5, 0.3164], ["N", 0.0, 0.8333, 0.3164], ["N", 1.0, 0.3333, 0.3164], ["H", 0.3333, 1.0, 0.2975], ["H", 0.1667, 0.1667, 0.2975], ["H", 0.3333, 0.5, 0.2975], ["H", 0.5, 0.8333, 0.2975], ["H", 0.6667, 0.6667, 0.2975], ["H", 0.6667, 0.1667, 0.2975], ["H", 0.8333, 0.5, 0.2975], ["H", 0.0, 0.8333, 0.2975], ["H", 1.0, 0.3333, 0.2975], ["Ga", 0.0017, 0.5038, 0.0068], ["Ga", 0.1697, 0.8355, 0.9963], ["Ga", 0.9975, 0.9901, 0.9985], ["Ga", 0.1587, 0.3264, 0.9987], ["Ga", 0.3343, 0.6578, 0.9975], ["Ga", 0.3426, 0.1922, 0.0019], ["Ga", 0.4906, 0.4858, 0.9981], ["Ga", 0.6605, 0.8355, 0.9953], ["Ga", 0.5016, 0.0176, 0.9951], ["Ga", 0.6818, 0.3609, 0.9986], ["Ga", 0.8183, 0.6457, 0.0], ["Ga", 0.829, 0.1653, 0.0066], ["N", 0.1728, 0.67, 0.0104], ["N", 0.3294, 0.0098, 0.0102], ["N", 0.1605, 0.1628, 0.0115], ["N", 0.3261, 0.493, 0.0119], ["N", 0.4951, 0.8357, 0.0094], ["N", 0.5126, 0.3397, 0.0143], ["N", 0.6571, 0.6655, 0.0097], ["N", 0.8321, 0.9977, 0.0108], ["N", 0.669, 0.1795, 0.0111], ["N", 0.8411, 0.502, 0.0166], ["N", 0.994, 0.8211, 0.0102], ["N", 0.9984, 0.3333, 0.0127], ["Ga", 0.1708, 0.6703, 0.048], ["Ga", 0.3328, 0.0012, 0.0469], ["Ga", 0.1656, 0.1658, 0.0479], ["Ga", 0.3333, 0.5, 0.0476], ["Ga", 0.4994, 0.8335, 0.0461], ["Ga", 0.502, 0.3348, 0.0493], ["Ga", 0.664, 0.6666, 0.0467], ["Ga", 0.8326, 0.9965, 0.048], ["Ga", 0.6639, 0.1684, 0.048], ["Ga", 0.8322, 0.4999, 0.0509], ["Ga", 0.9995, 0.8303, 0.0469], ["Ga", 0.0015, 0.3335, 0.0496], ["N", 0.0, 0.5, 0.0602], ["N", 0.1667, 0.8333, 0.0602], ["N", 0.0, 0.0, 0.0602], ["N", 0.1667, 0.3333, 0.0602], ["N", 0.3333, 0.6667, 0.0602], ["N", 0.3333, 0.1667, 0.0602], ["N", 0.5, 0.5, 0.0602], ["N", 0.6667, 0.8333, 0.0602], ["N", 0.5, 0.0, 0.0602], ["N", 0.6667, 0.3333, 0.0602], ["N", 0.8333, 0.6667, 0.0602], ["N", 0.8333, 0.1667, 0.0602], ["Ga", 0.0, 0.5, 0.0965], ["Ga", 0.1667, 0.8333, 0.0965], ["Ga", 0.0, 0.0, 0.0965], ["Ga", 0.1667, 0.3333, 0.0965], ["Ga", 0.3333, 0.6667, 0.0965], ["Ga", 0.3333, 0.1667, 0.0965], ["Ga", 0.5, 0.5, 0.0965], ["Ga", 0.6667, 0.8333, 0.0965], ["Ga", 0.5, 0.0, 0.0965], ["Ga", 0.6667, 0.3333, 0.0965], ["Ga", 0.8333, 0.6667, 0.0965], ["Ga", 0.8333, 0.1667, 0.0965], ["N", 0.1667, 0.6667, 0.1084], ["N", 0.3333, 1.0, 0.1084], ["N", 0.1667, 0.1667, 0.1084], ["N", 0.3333, 0.5, 0.1084], ["N", 0.5, 0.8333, 0.1084], ["N", 0.5, 0.3333, 0.1084], ["N", 0.6667, 0.6667, 0.1084], ["N", 0.8333, 1.0, 0.1084], ["N", 0.6667, 0.1667, 0.1084], ["N", 0.8333, 0.5, 0.1084], ["N", 0.0, 0.8333, 0.1084], ["N", 1.0, 0.3333, 0.1084], ["Ga", 0.1667, 0.6667, 0.1448], ["Ga", 0.3333, 1.0, 0.1448], ["Ga", 0.1667, 0.1667, 0.1448], ["Ga", 0.3333, 0.5, 0.1448], ["Ga", 0.5, 0.8333, 0.1448], ["Ga", 0.5, 0.3333, 0.1448], ["Ga", 0.6667, 0.6667, 0.1448], ["Ga", 0.8333, 1.0, 0.1448], ["Ga", 0.6667, 0.1667, 0.1448], ["Ga", 0.8333, 0.5, 0.1448], ["Ga", 0.0, 0.8333, 0.1448], ["Ga", 1.0, 0.3333, 0.1448], ["N", 0.0, 0.5, 0.1567], ["N", 0.1667, 0.8333, 0.1567], ["N", 0.0, 0.0, 0.1567], ["N", 0.1667, 0.3333, 0.1567], ["N", 0.3333, 0.6667, 0.1567], ["N", 0.3333, 0.1667, 0.1567], ["N", 0.5, 0.5, 0.1567], ["N", 0.6667, 0.8333, 0.1567], ["N", 0.5, 0.0, 0.1567], ["N", 0.6667, 0.3333, 0.1567], ["N", 0.8333, 0.6667, 0.1567], ["N", 0.8333, 0.1667, 0.1567], ["Ga", 0.0, 0.5, 0.193], ["Ga", 0.1667, 0.8333, 0.193], ["Ga", 0.0, 0.0, 0.193], ["Ga", 0.1667, 0.3333, 0.193], ["Ga", 0.3333, 0.6667, 0.193], ["Ga", 0.3333, 0.1667, 0.193], ["Ga", 0.5, 0.5, 0.193], ["Ga", 0.6667, 0.8333, 0.193], ["Ga", 0.5, 0.0, 0.193], ["Ga", 0.6667, 0.3333, 0.193], ["Ga", 0.8333, 0.6667, 0.193], ["Ga", 0.8333, 0.1667, 0.193], ["N", 0.1667, 0.6667, 0.2049], ["N", 0.3333, 1.0, 0.2049], ["N", 0.1667, 0.1667, 0.2049], ["N", 0.3333, 0.5, 0.2049], ["N", 0.5, 0.8333, 0.2049], ["N", 0.5, 0.3333, 0.2049], ["N", 0.6667, 0.6667, 0.2049], ["N", 0.8333, 1.0, 0.2049], ["N", 0.6667, 0.1667, 0.2049], ["N", 0.8333, 0.5, 0.2049], ["N", 0.0, 0.8333, 0.2049], ["N", 1.0, 0.3333, 0.2049], ["H", 0.3333, 1.0, 0.2239], ["H", 0.1667, 0.1667, 0.2239], ["H", 0.3333, 0.5, 0.2239], ["H", 0.5, 0.8333, 0.2239], ["H", 0.6667, 0.6667, 0.2239], ["H", 0.6667, 0.1667, 0.2239], ["H", 0.8333, 0.5, 0.2239], ["H", 0.0, 0.8333, 0.2239], ["H", 1.0, 0.3333, 0.2239], ["O", 0.8764, 0.6586, 0.557], ["O", 0.0003, 0.9693, 0.965], ["Ba", 0.8163, 0.0767, 0.6967], ["Ba", 0.2118, 0.7298, 0.8383], ["Ba", 0.949, 0.4064, 0.6494], ["O", 0.4279, 0.5942, 0.6895], ["Ba", 0.4178, 0.526, 0.8396], ["O", 0.1848, 0.8301, 0.9619], ["Ba", 0.2905, 0.0138, 0.7768], ["Ba", 0.1555, 0.1225, 0.8343], ["Ba", 0.5193, 0.8467, 0.8026], ["Ba", 0.705, 0.6866, 0.5828], ["O", 0.3584, 0.1024, 0.8398], ["O", 0.1203, 0.6166, 0.6767], ["O", 0.0547, 0.2887, 0.6791], ["O", 0.5326, 0.9588, 0.6626], ["O", 0.8749, 0.3715, 0.8076], ["Ba", 0.5986, 0.4124, 0.7335], ["O", 0.5158, 0.0377, 0.6112], ["O", 0.0595, 0.0231, 0.7879], ["O", 0.9967, 0.2449, 0.7604], ["O", 0.2292, 0.3336, 0.8654], ["O", 0.689, 0.2152, 0.7091], ["O", 0.4714, 0.1188, 0.9193], ["Ba", 0.8154, 0.0824, 0.581], ["N", 0.6069, 0.8125, 0.8488], ["Ga", 0.6324, 0.0963, 0.6388], ["O", 0.0282, 0.6853, 0.7978], ["O", 0.3147, 0.2391, 0.6217], ["O", 0.314, 0.1619, 0.5568], ["O", 0.531, 0.0635, 0.7909], ["Ga", 0.2917, 0.4288, 0.9537], ["N", 0.4628, 0.7701, 0.8516], ["O", 0.1452, 0.8648, 0.7286], ["Ba", 0.5741, 0.7166, 0.8971], ["O", 0.1082, 0.985, 0.6704], ["O", 0.7157, 0.4827, 0.6865], ["Ba", 0.9407, 0.7601, 0.7577], ["O", 0.9937, 0.0647, 0.5541], ["O", 0.2755, 0.5928, 0.5557], ["O", 0.908, 0.0255, 0.8595], ["O", 0.7204, 0.1524, 0.8579], ["Ga", 0.5936, 0.7216, 0.7047], ["O", 0.6555, 0.676, 0.7347], ["Ba", 0.3389, 0.0586, 0.6477], ["Ga", 0.7251, 0.9908, 0.8655], ["Ba", 0.1827, 0.1046, 0.7141], ["Ba", 0.312, 0.4343, 0.5907], ["N", 0.1261, 0.0842, 0.9042], ["N", 0.7531, 0.9288, 0.7794], ["Ba", 0.4273, 0.8406, 0.5775], ["O", 0.665, 0.8669, 0.9617], ["Ga", 0.6368, 0.2917, 0.6835], ["O", 0.3031, 0.4215, 0.9189], ["Ga", 0.9803, 0.9497, 0.8837], ["O", 0.0014, 0.2829, 0.9023], ["O", 0.1997, 0.8243, 0.5575], ["Ba", 0.0619, 0.1361, 0.6417], ["Ga", 0.9448, 0.0635, 0.7685], ["O", 0.8336, 0.4908, 0.9131], ["Ba", 0.4984, 0.4493, 0.6577], ["O", 0.8869, 0.3335, 0.5464], ["Ba", 0.9633, 0.7403, 0.6889], ["Ba", 0.521, 0.2378, 0.5813], ["O", 0.8393, 0.796, 0.9008], ["Ba", 0.0005, 0.3371, 0.8503], ["Ba", 0.8893, 0.0622, 0.9374], ["Ba", 0.0483, 0.5694, 0.5751], ["Ba", 0.7241, 0.2187, 0.9025], ["Ba", 0.094, 0.4845, 0.7801], ["O", 0.5016, 0.6178, 0.621], ["O", 0.1079, 0.3113, 0.9651], ["Ba", 0.7009, 0.8465, 0.6402], ["O", 0.7897, 0.4808, 0.767], ["O", 0.1414, 0.5252, 0.6154], ["Ba", 0.4322, 0.9873, 0.7122], ["O", 0.6541, 0.8466, 0.5581], ["O", 0.5931, 0.8742, 0.7233], ["Ba", 0.246, 0.0865, 0.9463], ["O", 0.7415, 0.8046, 0.6832], ["O", 0.4012, 0.1674, 0.7425], ["N", 0.3941, 0.3552, 0.971], ["O", 0.2315, 0.5271, 0.8162], ["Ba", 0.7394, 0.2062, 0.7636], ["O", 0.6593, 0.2695, 0.6494], ["O", 0.7377, 0.5459, 0.8238], ["Ba", 0.3133, 0.0054, 0.8815], ["Ba", 0.582, 0.3862, 0.9361], ["Ba", 0.9212, 0.7225, 0.9426], ["Ba", 0.8655, 0.6102, 0.8712], ["Ba", 0.1725, 0.4856, 0.7067], ["O", 0.6797, 0.9669, 0.9002], ["Ba", 0.1066, 0.9692, 0.5804], ["O", 0.4401, 0.2136, 0.6854], ["O", 0.9055, 0.9731, 0.7354], ["Ga", 0.8499, 0.5239, 0.8006], ["Ba", 0.4507, 0.8749, 0.9436], ["Ga", 0.1665, 0.271, 0.8976], ["Ga", 0.7119, 0.8582, 0.747], ["Ba", 0.3308, 0.6891, 0.6485], ["O", 0.0695, 0.5726, 0.8716], ["O", 0.0499, 0.8719, 0.8599], ["N", 0.7496, 0.512, 0.9721], ["O", 0.8103, 0.1265, 0.6334], ["Ba", 0.832, 0.8241, 0.822], ["O", 0.892, 0.9286, 0.6078], ["O", 0.5526, 0.0654, 0.5543], ["Ba", 0.6073, 0.2362, 0.8266], ["O", 0.3276, 0.6123, 0.9629], ["O", 0.5131, 0.4807, 0.5585], ["Ba", 0.0912, 0.5205, 0.917]]}, "definitions": "The barrier for holes is the channel's valence edge less the insulator's, and that for electrons is the insulator's conduction edge less the channel's. By our own rule, the glass's valence edge passes over one filled level for every 20 anions, which in oxides usually puts it 0.2 to 0.7 eV under the highest, and with nitrogen can put it further. Its conduction edge passes over up to as many empty levels that are spread over fewer than ten atoms.", "run_times": ["r²SCAN and HSE06 on the channel's crystal (4 atoms): 11 s on 16 vCPUs (Intel Xeon).", "melt, quench and vibrations of the glass with PET-MAD, 6 runs (94 atoms): 1,491 to 1,587 s each on 4 vCPUs (AMD EPYC).", "r²SCAN relaxation of the glass in the DFT code, 6 runs (94 atoms): 520 to 1,796 s each on 16 vCPUs (Intel Xeon).", "levels of the glass in the DFT code, once with HSE06 and twice with dielectric-dependent PBE0, 6 runs (94 atoms): 467 to 1,024 s each on 16 vCPUs (Intel Xeon).", "melt and quench of the insulator on the channel with PET-MAD, 10 runs (279 atoms): 1,091 to 1,569 s each on 16 vCPUs (AMD EPYC).", "r²SCAN relaxation of the stack in the DFT code, 10 runs (369 atoms): 704 to 2,047 s each on 16 vCPUs (AMD EPYC, Intel Xeon)."]}